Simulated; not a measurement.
{"formula": "RuZn4", "space_group": "I4/m", "property": "orbital make-up of the electronic states", "method": {"name": "r²SCAN, with Löwdin's projections of the states", "program": "our DFT code", "known_error": "In our tests on 61 crystals, our DFT code and VASP agreed within 0.05 eV on a centre and 1 point on a share nine times in ten, but another choice of orbitals often changes a share by 10 to 60% of itself, and typically moves a centre by 0.1 eV, or by 0.3 for an early metal's d and 0.7 for a metal's p."}, "notes": ["Our DFT code projects the states on free atoms' orbitals, made orthogonal by Löwdin's method, and our own script averages over energy, so counts and shares are approximate.", "A shell's centre is the mean energy of the middle 80% of its filled states, over all its element's atoms, and its marks are the means around their 10% and 90% points. Its count includes its share of the bonds, so a formally empty shell has one too.", "In our tests against measurement (in arXiv:1505.05245 and arXiv:2007.11150), r²SCAN put the d states of Zn and Cd 1.6 to 3.2 eV too high.", "Energies are from the Fermi level, and states are counted down to −12 eV, or −17 for Zn 3d. A shell may have gaps between its marks, so its centre is a mean and needn't be a level. Weight in a distant band can pull a mark far out, and the centre too.", "Densities of states are of both spins, and are converged to about 5%, except beside narrow peaks and in dips. Those at the Fermi level are averaged over about 0.1 eV, so beside a steep edge they take in its tail."], "caution": "Some of these results are doubtful; see the notes after them.", "values": {"filled_shells": {"Ru 4d": {"electrons_per_atom": 8.0, "centre_eV": -2.03, "lower_mark_eV": -5.1, "upper_mark_eV": -0.9}, "Zn 3d": {"electrons_per_atom": 10.0, "centre_eV": -7.5, "lower_mark_eV": -8.2, "upper_mark_eV": -6.9}}, "states_at_the_fermi_level_per_eV_per_atom": 0.27, "mean_states_per_eV_per_atom_in_ranges_from_the_fermi_level": {"−1.5 to 0 eV": 0.65, "−0.3 to 0 eV": 0.26, "0 to 0.3 eV": 0.36, "0 to 1.5 eV": 0.33}, "shares_at_the_fermi_level_percent": {"Ru 4d": 44, "Zn 3d": 2, "the rest": 54}, "states_at_the_fermi_level_per_eV_per_atom_of_its_element": {"Ru 4d": 0.58, "Zn 3d": 0.007}}, "structure": {"cell": {"a": 6.282, "c": 3.452}, "sites": [["Ru", "2a", 0, 0, 0], ["Zn", "8h", 0.2028, 0.3959, 0]], "relaxed_in": "r²SCAN", "starting_structure": "a calculated one from the Alexandria database"}, "ground_state": {"method": "r²SCAN", "program": "our DFT code", "energy_above_hull_meV_per_atom": 81, "magnetic_order": "ferromagnetic", "kind_of_order_is_decided_in_this_method": false}, "notes_on_the_results": {"notes": ["Within 1.5 eV of the Fermi level the density of states, per eV and atom and averaged over about 0.1 eV, is highest (1.38) at −1.45 eV. It stays above half of that from −2.03 to −0.88 eV, which reaches beyond those 1.5 eV. Within 1.5 eV of the Fermi level it is lowest (0.21) at the upper end of that range.", "The rest of the states lies in shells that aren't named, such as most elements' outer s, or in no orbital, as between the atoms. At the Fermi level it is so large that the named shells are a poor description. Most metals' empty p shells aren't projected on, so their neighbours' counts and shares take in part of that weight.", "The remaining notes are on the crystal's structure and ground state.", "The magnetic order is undecided, since the lowest states are too close to rank with confidence. DFT often gives a metal weak moments that the real one lacks, so this one's may not be real."]}, "run_times": {"this_property": ["Our DFT code, r²SCAN single point with density of states (5 atoms, 12×12×12 k-mesh, 22×22×22 k-mesh for the density of states, spin-polarised): 89 s on 16 vCPUs (Intel Xeon)."]}}